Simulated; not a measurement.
{"formula": "GaAs", "space_group": "F-43m", "property": "surface energy and band edges", "of": {"face": "(3 1 1)", "terminations": ["Ga, with As at 0.43 Å beneath it as cut", "As, with Ga at 0.43 Å beneath it as cut"]}, "method": {"name": "r²SCAN on a slab", "program": "dft"}, "notes": ["The cut breaks 11.3 Ga–As (2.45 Å) bonds per nm², for the two new faces together.", "The slab's two sides differ, so its energy and stress are their means, and any pair of numbers is in the order of the terminations.", "The slab is bare and stoichiometric. A learned potential (PET-OMat) chose its cut."], "caution": "Some of these results are doubtful; see the notes after them.", "structure": {"cell": {"a": 5.666}, "sites": [["Ga", "4a", 0, 0, 0], ["As", "4c", 0.25, 0.25, 0.25]], "relaxed_in": "r²SCAN", "starting_structure": "a measured one from the Crystallography Open Database", "slab": {"atoms": 48, "thickness_A": 20.5, "surface_cell": {"a": 6.94, "b": 8.01, "gamma": 73.2}}}, "values": {"mean_surface_energy_J_per_m2": null, "ionisation_energy_eV": null, "electron_affinity_eV": null}, "measured": ["The measured ionisation energy is 5.47 eV, on the (110) face, from the photoelectric threshold, on a crystal cleaved in vacuum (quoted by Wojas and Seroczyńska-Wojas, Annales Universitatis Mariae Curie-Skłodowska, Sectio AAA, 1989).", "A measured value depends on the face, and on how clean and flat the surface was."], "ground_state": {"method": "r²SCAN", "program": "dft", "energy_above_hull_meV_per_atom": 0, "magnetic_order": "none"}, "notes_on_the_results": {"notes": ["As cut, the slab has an electric field inside, from a polar cut or from charge that passes between its sides, and it wasn't relaxed. Another termination of this face needn't have one. Such a field tilts a slab's levels, and makes its energy depend on its thickness. So its figures are unreliable, and none is given as a value.", "The remaining notes are on the crystal's structure and ground state.", "At its size, the gap in r²SCAN is typically 20 to 40% too narrow, by our tests, and can be under half the real one."], "on_the_method": {"known_error": "None applies, since it gives no value."}}, "run_times": {"this_property": ["The learned potential PET-OMat, screening and relaxations of candidate slabs, 4 runs (at most 128 atoms): from 18 s (1 face) to 70 s (7 faces) on 16 vCPUs, summing to 2.9 min.", "r²SCAN relaxation in a fixed cell, 4 runs (cell with vacuum): from 39 s (16 atoms, 24 k-points, 3 steps) to 83 s (22 atoms, 24 k-points, 4 steps) on 16 vCPUs, summing to 4.3 min.", "r²SCAN single point, 11 runs: from 11 s (2 atoms, 595 k-points) to 2.6 min (32 atoms, 25 k-points, cell with vacuum) on 4 vCPUs (AMD EPYC), summing to 9.5 min.", "r²SCAN single point, 9 runs: from 19 s (2 atoms, 4,900 k-points) to 20 min (64 atoms, 56 k-points, cell with vacuum) on 16 vCPUs, summing to 49 min.", "r²SCAN single point with band energies, 2 runs (cell with vacuum): 67 s (22 atoms, 35 k-points, bands at 33 k-points) and 1.7 min (32 atoms, 25 k-points, bands at 17 k-points) on 16 vCPUs (AMD EPYC).", "r²SCAN single point with band energies (2 atoms, 7×7×7 k-mesh, bands at 1 k-point): 1 s on 4 vCPUs (AMD EPYC).", "HSE06 single point with band energies (2 atoms, 7×7×7 k-mesh, bands at 1 k-point): 28 s on 16 vCPUs (Intel Xeon).", "HSE06 single point, 2 runs (cell with vacuum): 2.0 min (16 atoms, 12 k-points) and 3.5 min (24 atoms, 9 k-points) on 16 vCPUs (AMD EPYC).", "Together these used 18 vCPU-hours.", "These runs were for 5 cuts of its faces together."]}}